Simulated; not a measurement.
{"formula": "In2(TeO3)3", "space_group": "Pnma", "property": "effective masses", "method": {"name": "r²SCAN without spin–orbit coupling or phonons, as the bare bands' conductivity masses, averaged over each edge's carriers at 300 K", "program": "The DFT code and BoltzTraP2 26.3.1", "known_error": "We have no test on bands as narrow as its holes', whose masses depend strongly on the functional, and whose real carriers often hop as small polarons, while in our tests the electrons' masses of 12 semiconductors were 8% off HSE06's."}, "notes": ["A carrier's mass is the harmonic mean over directions.", "The distance to the next band is the least at one k-point, among the states within 0.1 eV of the edge.", "Spin–orbit coupling on its heavy atoms can change the masses markedly.", "Values are capped at 50 mₑ. A heavier mass is only rough, and the interpolation's noise can make it far too light.", "Coordinates of k are in the reciprocal axes of the conventional cell.", "The remaining notes are on the crystal's structure and ground state.", "The gap in r²SCAN is typically 20 to 30% too narrow, by our tests."], "values": {"electron_mass_mₑ": 2.7, "electron_masses_by_direction_mₑ": {"along c": 1.5, "along a": 4.5, "along b": 4.9}, "electron_density_of_states_mass_mₑ": 6.0, "effective_density_of_conduction_states_at_300_K_per_cm3": 3.7e+20, "conduction_bottom_at": "near k = (0.33, 0, 0.06)", "distance_to_the_next_conduction_band_eV": 0.0, "hole_mass_mₑ": 3.4, "hole_masses_by_direction_mₑ": {"along a": 1.3, "along c": 9.3, "along b": "over 50"}, "hole_density_of_states_mass_mₑ": 6.0, "effective_density_of_valence_states_at_300_K_per_cm3": 3.7e+20, "valence_top_at": "Γ", "distance_to_the_next_valence_band_eV": 0.0}, "structure": {"cell": {"a": 8.151, "b": 18.334, "c": 5.483}, "sites": [["In", "8d", 0.1872, 0.0632, 0.2065], ["Te", "4c", 0.1535, 0.25, 0.272], ["Te", "8d", 0.1354, 0.6303, 0.1854], ["O", "4c", 0.3552, 0.25, 0.4461], ["O", "8d", 0.065, 0.572, 0.9087], ["O", "8d", 0.1534, 0.1242, 0.5417], ["O", "8d", 0.1772, 0.5414, 0.3757], ["O", "8d", 0.2087, 0.1734, 0.0513]], "relaxed_in": "r²SCAN", "starting_structure": "a calculated one from the Materials Project"}, "ground_state": {"method": "r²SCAN", "program": "dft", "energy_above_hull_meV_per_atom": 0, "magnetic_order": "none"}, "notes_on_the_results": {"notes": ["Holes, whose edge lies at Γ: 1.31 mₑ along a, 9.29 along c and 83 along b, with a harmonic mean of 3.39. Their density-of-states mass, with all bands and valleys, is 6.01 mₑ. Two bands meet at the edge."]}, "run_times": {"this_property": ["r²SCAN single point with band energies, 6 runs (56 atoms, 12 k-points): from 28 s (bands at 22 k-points) to 3.5 min (bands at 320 k-points) on 16 vCPUs (AMD EPYC), summing to 13 min.", "r²SCAN single point with band energies (56 atoms, 12 k-points, bands at 1 k-point): 34 s on 4 vCPUs (AMD EPYC).", "BoltzTraP2, band interpolation and Boltzmann transport (56 atoms, 13 bands, 521 irreducible k-points): 8 s on 4 vCPUs (Intel Xeon).", "Together these used 3.5 vCPU-hours."]}}